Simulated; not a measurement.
{"formula": "K3Cu2CrCl9", "space_group": "C2/m", "property": "orbital make-up of the electronic states", "method": {"name": "r²SCAN+U (U = 3 eV on Cu and 1 eV on Cr), with Löwdin's projections of the states", "program": "our DFT code", "known_error": "In our tests on eleven compounds of Cr to Ni, VASP's U, which acts on other orbitals than our DFT code's, gave the d states 1 to 9 points more of the valence edge, in one made the lowest empty state another band's, and moved the d states' centre up by up to 0.4 eV and the anion's p down by up to 0.6 in the five where those were compared, while another choice of orbitals often changes a share by 10 to 60% of itself."}, "notes": ["Our DFT code projects the states on free atoms' orbitals, made orthogonal by Löwdin's method, and our own script averages over energy, so counts and shares are approximate.", "A shell's centre is the mean energy of the middle 80% of its filled states, over all its element's atoms, and its marks are the means around their 10% and 90% points. Its count includes its share of the bonds, so a formally empty shell has one too.", "Energies are from the Fermi level, and states are counted down to −12 eV, or −17 for K 3p, Cr 3d and Cl 3p. A shell may have gaps between its marks, so its centre is a mean and needn't be a level. Weight in a distant band can pull a mark far out, and the centre too.", "The U lowers the filled states of the shell that it acts on and raises the empty ones, so these figures depend on its size.", "Densities of states are of both spins, and are converged to about 5%, except beside narrow peaks and in dips. Those at the Fermi level are averaged over about 0.1 eV, so beside a steep edge they take in its tail.", "The empty d shell of K isn't projected on, though those of Ca, Sr and Ba are. So the other atoms' figures take in part of that weight, and can read up to about a fifth higher than they would beside one of those three.", "The rest of the states lies in shells that aren't named, such as most elements' outer s, or in no orbital, as between the atoms. Most metals' empty p shells aren't projected on, so their neighbours' counts and shares take in part of that weight.", "The remaining notes are on the crystal's structure and ground state.", "r²SCAN+U can choose the wrong magnetic order, or give one to a crystal that really has none."], "caution": "The crystal's structure or ground state is in some doubt; see the notes after the results.", "values": {"filled_shells": {"K 3p": {"electrons_per_atom": 6.0, "centre_eV": -12.35, "lower_mark_eV": -12.4, "upper_mark_eV": -12.3}, "Cu 3d": {"electrons_per_atom": 9.6, "centre_eV": -2.49, "lower_mark_eV": -4.1, "upper_mark_eV": -0.9}, "Cr 3d": {"electrons_per_atom": 4.4, "centre_eV": -2.58, "lower_mark_eV": -5.1, "upper_mark_eV": -0.9}, "Cl 3p": {"electrons_per_atom": 5.6, "centre_eV": -2.37, "lower_mark_eV": -4.3, "upper_mark_eV": -1.0}}, "states_at_the_fermi_level_per_eV_per_atom": 0.055, "mean_states_per_eV_per_atom_in_ranges_from_the_fermi_level": {"−1.5 to 0 eV": 0.98, "−0.3 to 0 eV": 0.24, "0 to 0.3 eV": 0.032, "0 to 1.5 eV": 0.044}, "shares_at_the_fermi_level_percent": {"Cu 3d": 59, "Cl 3p": 36, "Cr 3d": 1, "the rest": 4}, "states_at_the_fermi_level_per_eV_per_atom_of_its_element": {"Cu 3d": 0.25, "Cr 3d": 0.005, "Cl 3p": 0.033}}, "structure": {"cell": {"a": 11.631, "b": 7.273, "c": 8.563, "beta": 97.77}, "sites": [["K", "2a", 0, 0, 0], ["K", "4i", 0.3324, 0, 0.329], ["Cu", "4i", 0.32, 0, 0.8633], ["Cr", "2c", 0, 0, 0.5], ["Cl", "2b", 0, 0.5, 0], ["Cl", "4e", 0.25, 0.25, 0], ["Cl", "4i", 0.1968, 0, 0.6303], ["Cl", "8j", 0.0533, 0.2278, 0.3295]], "relaxed_in": "r²SCAN+U (U = 3 eV on Cu and 1 eV on Cr)", "starting_structure": "a calculated one from the Alexandria database"}, "ground_state": {"method": "r²SCAN+U", "program": "our DFT code", "energy_above_hull_meV_per_atom": 33, "magnetic_order": "ferromagnetic", "kind_of_order_is_decided_in_this_method": false}, "notes_on_the_results": {"notes": ["Within 1.5 eV of the Fermi level the density of states, per eV and atom and averaged over about 0.1 eV, is highest (2.05) at −1.40 eV. It stays above half of that from −1.98 to −0.78 eV, which reaches beyond those 1.5 eV. Unaveraged, it is under 0.002, as in a gap or a very light band, from about +0.89 to +1.69 eV.", "The remaining notes are on the crystal's structure and ground state.", "The crystal's relaxation began in space group P-3m1 with 15 atoms in the primitive cell, and didn't keep that symmetry.", "The magnetic order is undecided, since the lowest states are too close to rank with confidence.", "The gap depends on the order: in r²SCAN+U and on the same k-points, another state, with opposed spins and no net moment, has a gap of 0.28 eV.", "The electrons with a U may settle in several states, and this is the lowest that a search found in this cell.", "The crystal comes out as a metal with its U, which suits insulators: a U favours moments, and an order of charges or orbitals that would open a gap can be missed."]}, "run_times": {"this_property": ["Our DFT code, r²SCAN+U single point with density of states (60 atoms, 45 k-points, 225-point k-mesh for the density of states, spin-polarised): 29 min on 16 vCPUs (Intel Xeon)."]}}